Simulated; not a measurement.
{"formula": "Y12Fe6Bi", "space_group": "Im-3", "property": "electric field gradients and quadrupole couplings", "method": {"name": "r²SCAN", "program": "dft", "known_error": "In our tests on 74 crystals, none a known magnet or with a U, 83 quadrupole couplings lay typically 10% from the measured ones, but small ones can be far off, and in four salts with nearly degenerate d orbitals Fe's Mössbauer splittings were mostly 1.6 to 3 times too large."}, "notes": ["The gradients are for atoms at rest. Vzz is the tensor's principal value of largest size.", "Spin–orbit coupling is left out, which can move the gradients at and beside Bi. In our tests it moved some heavy elements' by next to nothing, and Bi's in Bi₂Se₃ by over half.", "The gradients are those of the magnetic state, whose order, uneven filling of the orbitals or slight distortion can give a site a gradient or an asymmetry that the structure's symmetry forbids. Where it makes a site's atoms differ, the largest is given.", "The remaining notes are on the crystal's structure and ground state.", "r²SCAN puts the magnetic metals Cr, Fe and Co too low in energy beside many of their compounds, so one that has been made can seem unstable, most of all where that element is among its competing phases.", "r²SCAN can give a metal moments that are too large, or that the real one lacks, and can choose the wrong order."], "caution": "Some of these results are doubtful; see the notes after them.", "values": {"sites": {"Y": {"Vzz_1e21_V_per_m2": -7.15, "asymmetry": 0.58}, "Fe": {"Vzz_1e21_V_per_m2": -4.56, "asymmetry": 0.14, "Vzz_axis": "along ⟨100⟩"}, "Bi": {"Vzz_1e21_V_per_m2": 0.0}}}, "structure": {"cell": {"a": 9.87}, "sites": [["Y", "24g", 0, 0.196, 0.2996], ["Fe", "12e", 0.1098, 0, 0.5], ["Bi", "2a", 0, 0, 0]], "relaxed_in": "r²SCAN", "starting_structure": "a calculated one from the Alexandria database"}, "ground_state": {"method": "r²SCAN", "program": "dft", "energy_above_hull_meV_per_atom": 98, "magnetic_order": "ferromagnetic"}, "notes_on_the_results": {"notes": ["Among the atoms of Fe, Vzz lies along 3 different directions.", "By Löwdin's projections, Fe's d orbitals hold 6.84 electrons, and dxy + dx²−y² − (dxz + dyz)/2 − dz² is +0.02, with z along the axis of Vzz. These counts move charge from anions to cations, so they compare only between sites with like neighbours, and to about 0.03 electron. A positive imbalance makes Vzz more positive, but uneven p orbitals, which aren't counted, often outweigh it.", "At Y, a coarser mesh of k-points may change the gradient by up to a quarter, or by 0.04 × 10²¹ V/m² where it is small."]}, "run_times": {"this_property": ["r²SCAN single point with electric field gradients, 2 runs (19 atoms, spin-polarised): 32 s (6×6×6 k-mesh) and 66 s (8×8×8 k-mesh) on 16 vCPUs (AMD EPYC).", "r²SCAN single point (19 atoms, 6×6×6 k-mesh, spin-polarised): 50 s on 16 vCPUs (AMD EPYC).", "Together these used 39 vCPU-minutes."]}}